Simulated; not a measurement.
{"formula": "BaCo2S3", "space_group": "Cmcm", "property": "altermagnetism and spin splitting", "method": {"name": "r²SCAN", "program": "dft", "known_error": "Its classing of a given order agreed with a second analysis for all 137 antiferromagnets in our tests, so it is as sure as the calculated order and structure."}, "notes": ["These values belong to the calculated collinear order, which may well not be the real one, and another order would have others.", "In the calculated order, spins are opposed in all of the Co–Co pairs at 2.70 Å and in none at 2.83 Å. The real crystal's pattern can be another.", "The remaining notes are on the crystal's structure and ground state.", "r²SCAN's large moments can open a gap in a chalcogenide or pnictide of Fe, Co or Ni that is really a metal, as FeSe is, though a real gap may also be over twice as wide.", "r²SCAN can choose the wrong magnetic order, or give one to a crystal that really has none."], "caution": "The crystal's structure or ground state is in some doubt; see the notes after the results.", "structure": {"cell": {"a": 8.892, "b": 11.063, "c": 5.395}, "sites": [["Ba", "4c", 0, 0.1873, 0.25], ["Co", "8e", 0.3411, 0, 0], ["S", "4c", 0, 0.6096, 0.25], ["S", "8g", 0.209, 0.8803, 0.25]], "relaxed_in": "r²SCAN", "starting_structure": "a calculated one from the Alexandria database"}, "values": {"is_altermagnet": false, "largest_spin_moment_within_a_sphere_μB": 2.01, "best_other_order_less_best_altermagnet_meV_per_magnetic_atom": -25}, "ground_state": {"method": "r²SCAN", "program": "dft", "energy_above_hull_meV_per_atom": 55, "magnetic_order": "antiferromagnetic", "kind_of_order_is_decided_in_this_method": false}, "notes_on_the_results": {"notes": ["It isn't an altermagnet, since a translation takes one spin's atoms to the other's, which makes the two spins' bands the same at every k-point. Of the orders that were searched, the best altermagnet lies 25 meV per Co higher. That compares the best order of each sort on the structure and k-points of the search's rougher runs, and so leaves out what each gains by relaxing.", "The remaining notes are on the crystal's structure and ground state.", "The magnetic order is undecided, since the runs disagree on how the lowest states rank.", "In its magnetic order, a distortion strains the crystal by up to 0.3% and shifts atoms by up to 0.05 Å, which is averaged out in the structure that is given."]}}